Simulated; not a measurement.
{"material": "amorphous Ge₃₆Hf₂₇Ta₂₆Si₁₁ oxide", "family": "optical oxide films and glasses", "design": {"base": "Ge", "second": "Hf", "second_percent": 27, "third": "Ta", "third_percent": 26, "fourth": "Si", "fourth_percent": 11}, "nominal_atomic_percent": {"Ge": 11.5, "Hf": 8.63, "O": 68.05, "Si": 3.51, "Ta": 8.31}, "method": "The learned potential PET-MAD-S 1.6 cooled 6 melts of about 99 atoms (starting temperature 4100 to 4500 K) at 90 to 99 K/ps, with its pressure corrected to DFT's, to 45% of their starting temperature, and then to 300 K in a few ps. r²SCAN+rVV10 then relaxed each glass's atoms and volume at 0 K. Springs kept the hot anions from pairing. So fast a quench leaves more disorder than a real glass has, and the composition may really crystallise or unmix. VASP then calculated the cells in r²SCAN+rVV10 at one k-point, without spin. A cell counts as relaxed if no force is over 0.15 eV/Å. A learned potential proposes how the ions follow a strain or a field, and directions in which it slides are pinned. That can leave one cell's modulus a fifth too high. The moduli are Voigt's averages, an upper bound. Neighbours are counted within 1.32 times the cation's usual distance to its three nearest anions, and their means are over the cations. The mean bond length averages each kind of bond's median. The formation energy is from the elements' crystals and molecules, whose runs had their own cutoff and k-meshes, with no correction. The electrons' responses are plain r²SCAN's. The spectrum is of independent electrons on a finer mesh, with the empty bands raised by HSE06's shift. Tauc's line is fitted where α is 30,000 to 200,000 per cm, and no gap is given where it ends well below the cells' lowest transitions. The index is at 633 nm, from ε∞ in a finite field, with that spectrum's dispersion.", "check_against_measurements": {"summary": "Against measurements on dense films and bulk glasses of oxides and oxynitrides, this method's mean error, and its root-mean-square error in a change, were: density 1% low and 5% (45 cases); Young's modulus 18% low and 21% (29 cases); index 1% high and 3% (34 cases); dielectric constant κ 3% low and 37% (76 cases); Tauc gap 13% low and 23% (31 cases, and 1 with no value). Over amorphous materials of all sorts, they were 1% high and 2% for 50 bond lengths, and 1% high and 13% for 53 coordination numbers. No formation energy or thermal conductivity was compared.", "properties": {"density": {"bar": "met", "least_change_taken_as_resolved": "12%"}, "Young's modulus": {"bar": "missed, with an error in a change of 21% (23% among films), against a bar of 11% and 64% for predicting no change", "least_change_taken_as_resolved": "26%"}, "refractive index": {"bar": "missed, with an error in a change of 4.1% among films, against a bar of 3.5% and 19% for predicting no change", "least_change_taken_as_resolved": "7%"}, "dielectric constant κ": {"bar": "missed, with an error in a change of 37% (45% among films), against a bar of 15% and 90% for predicting no change", "least_change_taken_as_resolved": "57%"}, "Tauc gap": {"bar": "missed, with an error in a change of 23%, against a bar of 9% and 39% for predicting no change", "least_change_taken_as_resolved": "26%"}, "mean bond length": {"bar": "missed, with an error in a change of 2.7% among films, against a bar of 2% and 22% for predicting no change", "least_change_taken_as_resolved": "4%"}, "mean coordination number": {"bar": "missed, with an error in a change of 13% (15% among films), against a bar of 10% and 69% for predicting no change", "least_change_taken_as_resolved": "17%"}}}, "density_g_per_cm3": {"mean": 5.992, "standard_error": 0.162, "cells": 6}, "youngs_modulus_gpa": {"mean": 81.933, "standard_error": 7.063, "cells": 6}, "refractive_index": {"mean": 1.864, "standard_error": 0.031, "cells": 4}, "static_dielectric_constant": {"mean": 11.025, "standard_error": 0.629, "cells": 4}, "tauc_gap_ev": {"mean": 5.212, "standard_error": 0.027, "cells": 4}, "mean_coordination": {"mean": 5.042, "standard_error": 0.081, "cells": 6}, "mean_bond_length_angstrom": {"mean": 1.912, "standard_error": 0.012, "cells": 6}, "formation_energy_ev_per_atom": {"mean": -2.724, "standard_error": 0.018, "cells": 6}, "reuss_lower_bound_on_youngs_modulus_gpa": 71.63, "neighbours": {"Ge": {"O": {"number": 4.235, "median_distance_angstrom": 1.762}}, "Hf": {"O": {"number": 6.02, "median_distance_angstrom": 2.092}}, "O": {"Ge": {"number": 0.711, "median_distance_angstrom": 1.762}, "Hf": {"number": 0.758, "median_distance_angstrom": 2.092}, "Si": {"number": 0.207, "median_distance_angstrom": 1.63}, "Ta": {"number": 0.689, "median_distance_angstrom": 1.953}}, "Si": {"O": {"number": 4.0, "median_distance_angstrom": 1.63}}, "Ta": {"O": {"number": 5.58, "median_distance_angstrom": 1.953}}}, "spectrum": {"note": "Near and below the gap it includes the defect states that so fast a quench leaves.", "photon_energy_ev": [4.2, 4.7, 5.2, 5.7, 6.2, 6.7, 7.2, 7.7, 8.2], "epsilon_2": [0.0, 0.0, 0.025, 0.297, 1.1, 2.481, 3.254, 3.538, 3.581]}, "notes_on_the_results": {"remarks": ["HSE06's highest filled and lowest empty levels at Γ, which may be a defect's, lie 5.33, 5.15, 5.23, 4.87 eV apart in the cells. It puts the six levels on each side of the gap 1.16 eV further apart, on average, than r²SCAN does.", "Tauc's line is fitted to the cells' mean r²SCAN spectrum of independent electrons, raised by that much, where α is 30,000 to 200,000 cm⁻¹. α first reaches 10,000 cm⁻¹ at 5.45 eV and 100,000 cm⁻¹ at 6.00 eV.", "The cells' own indices are 1.840, 1.801, 1.948, 1.865, and those cells' mean density is 6.014 g/cm³."]}, "run_times": ["melt and quench on the learned potential PET-MAD-S 1.6 (with VASP's single points, to correct its pressure), 6 runs (97 to 101 atoms): 7,468 to 16,866 s each on 4 vCPUs (AMD EPYC).", "r²SCAN+rVV10 relaxation in VASP, 6 runs (97 to 101 atoms): 704 to 4,331 s each on 16 vCPUs (AMD EPYC, Intel Xeon).", "r²SCAN response to a field in VASP, 4 runs (97 to 100 atoms): 1,411 to 2,512 s each on 16 vCPUs (AMD EPYC, Intel Xeon).", "r²SCAN+rVV10 force constants in VASP, 4 runs (97 to 100 atoms): 1,061 to 1,282 s each on 16 vCPUs (AMD EPYC, Intel Xeon).", "r²SCAN+rVV10 elastic constants in VASP, 6 runs (97 to 101 atoms): 1,578 to 3,255 s each on 16 vCPUs (AMD EPYC, Intel Xeon).", "HSE06 levels in VASP, 4 runs (97 to 100 atoms): 176 to 364 s each on 16 vCPUs (AMD EPYC, Intel Xeon).", "r²SCAN optical spectrum in VASP, 4 runs (97 to 100 atoms): 771 to 1,019 s each on 16 vCPUs (AMD EPYC)."]}